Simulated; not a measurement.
{"formula": "HgZn2Se3", "space_group": "Cc", "property": "lattice thermal conductivity", "of": {"temperature_K": 300}, "method": {"name": "the phonons' Boltzmann equation with three-phonon, four-phonon and isotope scattering, and wave-like tunnelling between branches, on forces from r²SCAN+rVV10", "program": "The DFT code, phono3py 4.13 and FourPhonon 1.3, with our own scripts for the force constants", "known_error": "In our test of r²SCAN near 300 K on 44 crystals that are bonded in three dimensions, it lay typically 13% above single crystals' measured values and 50% above polycrystals', and one in ten was off by a factor of 2."}, "notes": ["Hg and Zn are ordered here on sites with like surroundings, over which a real sample may mix them at random. The conductivity is the ordered model's. Scattering by disorder is left out, so the disordered alloy's may be several times lower, above all where it mixes unlike masses.", "The conductivity is a mean over directions, for the perfect lattice as it is at 0 K, whether or not that survives to this temperature.", "The force constants were fitted to the forces in 142 randomly displaced supercells, with Born charges found by perturbation theory with r²SCAN.", "The strongest bonds set the cubic forces' share, which says little of a loosely held atom.", "The carriers' medians are weighted by the heat that each mode carries, and that of the free path needn't be the product of the other two. These medians follow whichever modes still carry the heat, so more scattering can raise them.", "Branches are counted from the lowest at each wavevector.", "The phonons' mesh has 810 wavevectors, and a listed mode's share of the heat is that of all its equivalent wavevectors together. The modes nearest Γ also stand for the longer waves that the mesh misses, so their shares, and those of the lowest frequencies, depend on the mesh. The four-phonon rates are sampled at random, so the lifetime and share of a mode that is scattered mostly that way can be far off.", "Tunnelling between branches is in the conductivity, and is left out of the shares of the heat and of the medians.", "An element's sites are numbered in the order in which the structure lists them.", "Wavevectors q are in the reciprocal axes of the conventional cell. After ≡ comes the shortest equivalent one.", "The values leave out spin–orbit coupling.", "The remaining notes are on the crystal's structure and ground state.", "Without spin–orbit coupling, a narrow gap in r²SCAN+rVV10 of a compound of Sb, Te, Hg or Tl can be too wide as well as too narrow.", "With spin–orbit coupling a gap in r²SCAN+rVV10 is usually too narrow, so it needn't be nearer the real one than the gap without."], "structure": {"cell": {"a": 7.094, "b": 12.335, "c": 7.073, "beta": 109.09}, "sites": [["Hg", "4a", 0, 0.0873, 0], ["Zn", "4a", 0.0025, 0.417, 0.0037], ["Zn", "4a", 0.0034, 0.2545, 0.5056], ["Se", "4a", 0.1055, 0.4184, 0.3698], ["Se", "4a", 0.1379, 0.2629, 0.8726], ["Se", "4a", 0.1405, 0.0947, 0.3961]], "relaxed_in": "r²SCAN+rVV10", "starting_structure": "a calculated one from the Alexandria database"}, "values": {"conductivity_W_per_m_K": 1.4, "conductivity_by_axis_W_per_m_K": {"a": 1.5, "b": 1.2, "c": 1.7}, "isotopically_pure_conductivity_W_per_m_K": 1.5, "conductivity_in_100_nm_grains_W_per_m_K": 0.98, "conductivity_by_axis_within_one_100_nm_grain_W_per_m_K": {"a": 0.98, "b": 0.81, "c": 1.1}, "frequency_below_which_heat_is_carried_in_100_nm_grains_cm-1": {"50%": 59, "90%": 107}, "percent_of_heat_by_the_lowest_three_branches_in_100_nm_grains": 36, "lattice_thermal_diffusivity_mm2_per_s": 0.89, "isochoric_heat_capacity_MJ_per_m3_K": 1.63, "heat_carriers": {"median_free_path_nm": 24, "median_speed_km_per_s": 1.7, "median_lifetime_ps": 14, "percent_of_heat_capacity_that_carries_half_the_heat": 0.54}, "frequency_below_which_heat_is_carried_cm-1": {"50%": 24, "90%": 100}, "percent_of_heat_by_frequency_cm-1": {"0 to 20": 43, "20 to 40": 16, "40 to 60": 7, "60 to 80": 9, "80 to 100": 15, "100 to 120": 7, "over 120": 3}, "percent_of_heat_by_branch": {"1": 25, "2": 25, "3": 5, "4": 1, "5": 2, "6": 2, "7 to 36": 39}, "modes_that_carry_the_most_heat": [{"branch": 2, "at": "q = (0, 0, 1/9)", "equivalent_wavevectors": 2, "frequency_cm-1": 9, "speed_km_per_s": 1.7, "lifetime_ps": 240, "percent_of_heat": 3.5}, {"branch": 2, "at": "q = (1/9, 1/5, 0)", "equivalent_wavevectors": 4, "frequency_cm-1": 16, "speed_km_per_s": 2.1, "lifetime_ps": 78, "percent_of_heat": 3.0}, {"branch": 2, "at": "q = (1/9, 0, 0)", "equivalent_wavevectors": 2, "frequency_cm-1": 9, "speed_km_per_s": 1.8, "lifetime_ps": 180, "percent_of_heat": 2.7}, {"branch": 1, "at": "q = (1/9, 0, 0)", "equivalent_wavevectors": 2, "frequency_cm-1": 9, "speed_km_per_s": 1.7, "lifetime_ps": 200, "percent_of_heat": 2.7}, {"branch": 2, "at": "q = (1/9, 0, −1/9)", "equivalent_wavevectors": 2, "frequency_cm-1": 13, "speed_km_per_s": 1.9, "lifetime_ps": 140, "percent_of_heat": 2.7}, {"branch": 1, "at": "q = (0, 1/5, 0)", "equivalent_wavevectors": 2, "frequency_cm-1": 8, "speed_km_per_s": 1.4, "lifetime_ps": 280, "percent_of_heat": 2.6}, {"branch": 1, "at": "q = (1/9, 1/5, −1/9)", "equivalent_wavevectors": 4, "frequency_cm-1": 14, "speed_km_per_s": 1.9, "lifetime_ps": 86, "percent_of_heat": 2.6}, {"branch": 1, "at": "q = (1/9, 1/5, 0)", "equivalent_wavevectors": 4, "frequency_cm-1": 13, "speed_km_per_s": 1.8, "lifetime_ps": 88, "percent_of_heat": 2.4}], "heat_capacity_weighted_anharmonic_linewidth_percent_of_frequency": 3.3, "cubic_forces_at_classical_thermal_displacements_percent_of_harmonic": 23, "four_phonon_percent_of_heat_carrying_phonons_scattering": 24, "tunnelling_percent_of_conductivity": 10}, "ground_state": {"method": "r²SCAN+rVV10", "program": "dft", "energy_above_hull_meV_per_atom": 15, "magnetic_order": "none"}, "notes_on_the_results": {"notes": ["The conductivity would be 48% higher without four-phonon scattering, and unchanged in the relaxation-time approximation.", "Our own correction for the longest sound waves, which phono3py's mesh samples poorly, gives 14% of the conductivity.", "The grains' walls are taken to scatter every phonon. The conductivity in grains includes 0.14 W/(m K) of tunnelling, which was calculated again with the walls' scattering added to the modes' widths. The values by axis within one grain include tunnelling.", "Tunnelling isn't calculated again for the mean values without four-phonon scattering and with one isotope of each element, but is held at 0.14 W/(m K).", "By the fitted force constants, the lowest optical mode at Γ is 28 cm⁻¹, moving the atoms mostly along a, with 74% of its kinetic energy on Hg and 20% on Se (13% on Se1); and the lowest mode of the waves that double the cell, at the zone-boundary point q = (1, 0, 0) ≡ (0, 1, 0), is 24 cm⁻¹, moving the atoms mostly along c, with 80% of its kinetic energy on Hg and 18% on Se (16% on Se3). Under 40 cm⁻¹ the fit can be off by tens of cm⁻¹, and can hide a weak instability. A mode can be low because its atoms are heavy, so these shares needn't show which atom is held most loosely.", "A separate calculation of its harmonic spectrum, by frozen waves, found no imaginary mode at its own wavevectors."]}, "run_times": {"this_property": ["Drawing of randomly displaced supercells: 2 s on 4 vCPUs (AMD EPYC).", "r²SCAN+rVV10 single point, 146 runs: from 11 s (36 atoms, 6 k-points) to 40 s (60 atoms, 12 k-points) on 16 vCPUs (AMD EPYC), summing to 50 min.", "r²SCAN DFPT permittivity and Born charges with their ground state (12 atoms, 100 k-points, further k-points of its own for the field's response): 8 s on one H100 GPU.", "phono3py and FourPhonon, phonon Boltzmann transport with three-phonon scattering and randomly sampled four-phonon processes, after a fit of force constants to given forces (12 atoms, 810 three-phonon q-points): 14 min on 16 vCPUs (AMD EPYC).", "Together these used 17 vCPU-hours and 8 s of an H100."]}}